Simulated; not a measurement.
{"formula": "K4Ti2(PO4)F9", "space_group": "P2_1/c", "property": "effective masses", "method": {"name": "r²SCAN without spin–orbit coupling or phonons, as the bare bands' conductivity masses, averaged over each edge's carriers at 300 K", "program": "The DFT code and BoltzTraP2 26.3.1"}, "notes": ["A carrier's mass is the harmonic mean over directions.", "The distance to the next band is the least at one k-point, among the states within 0.1 eV of the edge.", "A density-of-states mass gives the effective density of states at 300 K, and can lie under the conductivity mass where a band isn't parabolic.", "Values are capped at 50 mₑ. A heavier mass is only rough, and the interpolation's noise can make it far too light.", "Coordinates of k are in the reciprocal axes of the conventional cell.", "The remaining notes are on the crystal's structure and ground state.", "In a wide-gap oxide of Ti, V, Nb, Ta, Mo or W, the gap in r²SCAN is typically 0 to 15% below the measured edge of absorption, by our tests."], "caution": "Some of these results are doubtful; see the notes after them.", "structure": {"cell": {"a": 5.808, "b": 10.949, "c": 20.094, "beta": 105.89}, "sites": [["K", "4e", 0.1237, 0.2417, 0.1376], ["K", "4e", 0.3404, 0.0456, 0.8302], ["K", "4e", 0.3589, 0.0419, 0.3499], ["K", "4e", 0.4589, 0.7256, 0.4854], ["Ti", "2a", 0, 0, 0], ["Ti", "2c", 0, 0, 0.5], ["Ti", "4e", 0.2845, 0.7466, 0.7559], ["P", "4e", 0.0432, 0.7473, 0.0927], ["O", "4e", 0.0682, 0.6656, 0.5338], ["O", "4e", 0.1201, 0.6195, 0.073], ["O", "4e", 0.2031, 0.2501, 0.3976], ["O", "4e", 0.2392, 0.7139, 0.6591], ["F", "4e", 0.0575, 0.632, 0.7655], ["F", "4e", 0.0575, 0.6303, 0.241], ["F", "4e", 0.1506, 0.5372, 0.4312], ["F", "4e", 0.175, 0.5773, 0.9454], ["F", "4e", 0.2603, 0.1004, 0.5424], ["F", "4e", 0.2916, 0.0529, 0.0601], ["F", "4e", 0.3407, 0.7242, 0.3525], ["F", "4e", 0.4736, 0.127, 0.7211], ["F", "4e", 0.4735, 0.1373, 0.2404]], "relaxed_in": "r²SCAN", "starting_structure": "a measured one from the Crystallography Open Database"}, "values": {"electron_mass_mₑ": 40, "electron_masses_by_direction_mₑ": {"along b": 15, "along a": "over 50", "normal to the ab plane": "over 50"}, "electron_density_of_states_mass_mₑ": 14, "effective_density_of_conduction_states_at_300_K_per_cm3": 1.3e+21, "conduction_bottom_at": "zone-boundary point k = (0.5, 0, 0)", "distance_to_the_next_conduction_band_eV": 0.0, "hole_mass_mₑ": 36, "hole_masses_by_direction_mₑ": {"along b": 17, "along a": 42, "normal to the ab plane": "over 50"}, "hole_density_of_states_mass_mₑ": 16, "effective_density_of_valence_states_at_300_K_per_cm3": 1.6e+21, "valence_top_at": "zone-boundary point k = (0.5, 0, 0)", "distance_to_the_next_valence_band_eV": 0.0}, "ground_state": {"method": "r²SCAN", "program": "dft", "energy_above_hull_meV_per_atom": 0, "magnetic_order": "none"}, "notes_on_the_results": {"notes": ["Electrons, whose edge lies at the zone-boundary point k = (0.5, 0, 0): 15.0 mₑ along b, 110 along a and 4800 normal to the ab plane, with a harmonic mean of 39.8. Their density-of-states mass, with all bands and valleys, is 14.0 mₑ. Two bands meet at the edge, to within 5 meV.", "Holes, whose edge lies at the zone-boundary point k = (0.5, 0, 0): 16.8 mₑ along b, 42.1 along a and 1000 normal to the ab plane, with a harmonic mean of 35.5. Their density-of-states mass, with all bands and valleys, is 15.8 mₑ. Two bands meet at the edge, to within 5 meV."], "on_the_method": {"known_error": "We have no test on bands as narrow as its electrons' and holes', whose masses depend strongly on the functional, and whose real carriers often hop as small polarons."}}, "run_times": {"this_property": ["r²SCAN single point with band energies, 6 runs (80 atoms, 8 k-points): from 53 s (bands at 20 k-points) to 7.4 min (bands at 160 k-points) on 16 vCPUs (Intel Xeon), summing to 28 min.", "BoltzTraP2, band interpolation and Boltzmann transport (80 atoms, 34 bands, 75 irreducible k-points): 5 s on 4 vCPUs (AMD EPYC).", "Together these used 7.6 vCPU-hours."]}}